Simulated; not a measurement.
{"formula": "KFeF3", "space_group": "Cmmm", "property": "Bader charges", "method": {"name": "r²SCAN+U (U = 2.5 eV on Fe), with Bader's analysis of the density", "program": "our DFT code", "known_error": "In our tests on over 100 crystals, our DFT code's and VASP's mean charges of an element differed by 0.01 e in the median, and by about 0.3 e at most, in perchlorates, where our DFT code's match a calculation with all the electrons."}, "notes": ["A Bader charge is not an oxidation state: in a salt it's usually smaller, and in an alloy it also counts how the atoms share the space.", "Our own script averages the atoms' charges, and gives any maximum of the density on a bond between two like atoms of a non-metal or metalloid to those atoms.", "The remaining notes are on the crystal's structure and ground state.", "In our tests on five chlorides and bromides, the gap in r²SCAN with a U was up to 1.5 eV too narrow. We have tested no fluoride, whose gap may be several eV too narrow.", "r²SCAN+U can choose the wrong magnetic order, or give one to a crystal that really has none.", "With a U, an order of the d orbitals can distort a crystal far more than it really does."], "values": {"mean_charges_e": {"K": 0.9, "Fe": 1.59, "F": -0.83}, "mean_basin_volumes_Å3": {"K": 18.3, "Fe": 9.2, "F": 14.1}}, "structure": {"cell": {"a": 5.673, "b": 5.9, "c": 4.172}, "sites": [["K", "2a", 0, 0, 0], ["Fe", "2c", 0.5, 0, 0.5], ["F", "2b", 0.5, 0, 0], ["F", "4f", 0.25, 0.25, 0.5]], "relaxed_in": "r²SCAN+U (U = 2.5 eV on Fe)", "starting_structure": "a measured one from the Crystallography Open Database"}, "ground_state": {"method": "r²SCAN+U", "program": "our DFT code", "energy_above_hull_meV_per_atom": 0, "magnetic_order": "antiferromagnetic"}, "notes_on_the_results": {"notes": ["The remaining notes are on the crystal's structure and ground state.", "The crystal's relaxation began in space group Pm-3m with 5 atoms in the primitive cell, and didn't keep that symmetry."]}, "run_times": {"this_property": ["Our DFT code, r²SCAN+U single point with Bader charges (10 atoms, 300 k-points, spin-polarised): 43 s on 4 vCPUs (AMD EPYC)."]}}